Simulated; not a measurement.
{"formula": "CsGeBr3", "space_group": "R3m", "property": "relaxed structure and ground state", "method": {"name": "BLYP", "program": "dft", "in_general": "The crystal is relaxed with density functional theory in a plane-wave PAW code, using BLYP, a GGA functional, with spin. DFT starts from a learned potential's guess (PET-MAD or PET-OMat) where that lies near the starting structure, and from the starting structure too where the guess goes far. A few collinear magnetic orders are tried wherever a moment survives, and the relaxation keeps the starting symmetry unless such an order lowers it. All this is at 0 K, for perfectly ordered crystals, without zero-point energy, spin–orbit coupling, a Hubbard U or long-range dispersion forces."}, "structure": {"cell": {"a": 8.17, "c": 12.011}, "sites": [["Cs", "3a", 0, 0, 0], ["Ge", "3a", 0, 0, 0.5196], ["Br", "9b", 0.1587, 0.8413, 0.4144]], "relaxed_in": "BLYP", "starting_structure": "a calculated one from the Materials Project", "before_relaxation": {"space_group": "R3m", "cell": {"a": 7.939, "c": 10.005}, "sites": [["Cs", "3a", 0, 0, 0], ["Ge", "3a", 0, 0, 0.4758], ["Br", "9b", 0.1589, 0.8411, 0.3452]]}}, "values": {"volume_Å3_per_atom": 46.29, "density_g_per_cm3": 3.19, "formation_energy_eV_per_atom": -1.193, "band_gap_eV": 2.39, "least_direct_gap_eV": 2.39, "magnetic_order": "none"}, "notes_on_the_results": {"notes": ["Relaxed CsGeBr₃: space group R3m, 5 atoms in the primitive cell, 46.29 Å³ per atom, 3.19 g/cm³", "Neighbours: Cs has 9 Br (3 at 3.91 and 6 at 4.20 Å). Ge has 3 Br at 2.58 Å [GeBr₃ trigonal pyramid]. Br has 1 Ge at 2.58 Å and 3 Cs (1 at 3.91 and 2 at 4.20 Å).", "DFT ends in this structure from a learned potential's guess, which lay near the starting structure.", "Formation energy: −1.193 eV per atom, from bcc Cs (space group Im-3m), Ge (space group Fd-3m) and solid Br₂ (space group Cmce).", "Magnetism: no moments survive from a start with parallel spins.", "Band gap (BLYP): 2.39 eV, direct, at the zone-boundary point k = (0, 0, 1.5). Here k is in the reciprocal axes of the conventional cell."]}, "run_times": {"this_calculation": ["BLYP single point (5 atoms, 54 k-points, spin-polarised): 4 s on 4 vCPUs (AMD EPYC).", "BLYP relaxation, 3 runs (5 atoms): from 6 s (50 k-points, 2 steps) to 11 s (54 k-points, 11 steps) on 4 vCPUs (AMD EPYC), summing to 23 s.", "BLYP single point with band energies, 2 runs (5 atoms, 50 k-points): 4 s (bands at 3 k-points) and 7 s (bands at 37 k-points) on 4 vCPUs (AMD EPYC).", "Together these used 2.5 vCPU-minutes."]}}